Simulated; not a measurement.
{"title": "Sb in place of N, by its depth in H-covered GaN(000-1)", "sort": "surface segregation", "process": "epitaxy on GaN from the vapour, or its doping, pretreatment or contamination", "equation": "Sb (deep) + N (shallow) → Sb (shallow) + N (deep)", "surface": "H-covered GaN(000-1): the face that ends in N. Three top atoms in four bear H.", "series": [{"series": "surface segregation, as the dopant changes (its sublattice: anion sites; crystal: GaN; face: (000-1); cover: H; with one top atom in four uncovered)", "what_changes": "the dopant", "here": "Sb"}, {"series": "surface segregation, as the face changes (dopant: Sb; its sublattice: anion sites; crystal: GaN; cover: H)", "what_changes": "the face", "here": "(000-1), with one top atom in four uncovered"}, {"series": "surface segregation, as the crystal changes (dopant: Sb; its sublattice: anion sites; face: (000-1); cover: H; with one top atom in four uncovered)", "what_changes": "the crystal", "here": "GaN"}], "method": {"slab": "The slab has 10 atomic layers, and was built at the bulk's r²SCAN+rVV10 lattice constants. Its lowest two layers are held, as is the underside's ending of H on three dangling bonds in four and NH₃ on the fourth. The top's reconstruction and cover were chosen, and weren't tested against others. The dopant was relaxed from the lattice's sites. No other form, such as an interstitial, was searched for. For this record DFT relaxed all but the 45 held atoms of the slab's 150 (Ga₆₀SbN₆₂H₂₇), in a periodic cell of 11.01 by 11.01 Å at 120° (1.05 nm²) that is 27.5 Å high.", "dft": "Plane-wave PAW DFT in our DFT code, with a cutoff of 510 eV (around which the plane waves fade out), a 2×2 mesh of k-points shifted from Γ by 0.5 and 0.5 of a step, Gaussian smearing of 0.02 eV and a dipole correction. Structures were converged on r²SCAN+rVV10's own forces, to 0.03 eV/Å unless a doubt says otherwise, by our optimiser, in which a learned potential only chooses the next point. Each energy is then a single point with a search for lower electronic states, magnetic ones included. The values in HSE06-D3(BJ), rev-vdW-DF2, RPBE and ωB97M-V are such single points on r²SCAN+rVV10's structures, and not those methods' own minima or saddles. RPBE has no dispersion term, so can put a state that dispersion binds, as it does a large adsorbed molecule, far too high.", "search": "Each slab was relaxed by DFT from the built lattice, with no search for rebuilt forms, so a lower form may exist."}, "known_errors": ["This sort of step missed our check against measurements. Against 6 measured segregation enthalpies on Si(001) and Ge(001), r²SCAN+rVV10 was off by 0.29 eV on average (53% of their mean size), and too low in 4. On the same structures the error was 0.30 eV (53%) in HSE06-D3(BJ), 0.26 eV (47%) in rev-vdW-DF2, 0.28 eV (51%) in RPBE. Of 9 differences over 0.3 eV between those cases, r²SCAN+rVV10 had the right sign in 8, and was off by 0.39 eV (72%) on average. The references are all one laboratory's, from growth that may not have reached equilibrium, and no compound was checked.", "On our structures, mostly of non-metals, VASP's single points repeated 133 of r²SCAN+rVV10's barriers to 0.008 eV on average (1% of their mean size), and 159 reaction energies to 0.012 eV (1%). A finer k-mesh moved such values by under 0.01 eV on average (under 1%), and by 0.17 eV at most.", "Segregation energies can depend more on the k-mesh than that average, where the dopant gives a carrier. A dopant can also give its carrier to the surface's own states, and its energy then needn't have levelled off by the deep reference's layer.", "Energies are electronic ones, extrapolated to no smearing, with no zero-point, thermal or entropy terms and no spin–orbit coupling. They hold for this slab and coverage, and the slab's size wasn't varied for this case."], "doubts": ["Some of these results are doubtful; see the notes after them."], "values": [{"quantity": "segregation energy to the top atomic layer (a covered site)", "definition": "The neutral slab's energy with the Sb atom there, less that with it in the fifth atomic layer, so it's negative where the shallower site is favoured. There is one Sb atom to 105 Å² of the face, so neither state is the dilute bulk's. Where a layer has several such sites, the lowest counts. In a covered site the Sb atom starts bonded to that site's H.", "eV": {"r²SCAN+rVV10": -2.69, "HSE06-D3(BJ)": -2.33, "rev-vdW-DF2": -2.67, "RPBE": -2.85, "ωB97M-V": -2.57}, "agreement": "The slab's 4 methods with dispersion agree on the sign, and span 0.36 eV, or 13% of r²SCAN+rVV10's value. RPBE, without dispersion, has the same sign as r²SCAN+rVV10."}, {"quantity": "segregation energy to the top atomic layer (a threefold site)", "definition": "As for the value before, at this site.", "eV": {"r²SCAN+rVV10": -4.74, "HSE06-D3(BJ)": -4.5, "rev-vdW-DF2": -4.57, "RPBE": -4.69, "ωB97M-V": -4.72}, "agreement": "The slab's 4 methods with dispersion agree on the sign, and span 0.24 eV, or 5% of r²SCAN+rVV10's value. RPBE, without dispersion, has the same sign as r²SCAN+rVV10."}, {"quantity": "segregation energy to the third atomic layer", "definition": "As for the value before, at this site.", "eV": {"r²SCAN+rVV10": -0.68, "HSE06-D3(BJ)": -0.61, "rev-vdW-DF2": -0.72, "RPBE": -0.79, "ωB97M-V": -0.71}, "agreement": "The slab's 4 methods with dispersion agree on the sign, and span 0.11 eV, or 16% of r²SCAN+rVV10's value. RPBE, without dispersion, has the same sign as r²SCAN+rVV10."}], "states": {"about": "All of these are r²SCAN+rVV10's, unless a key names another method. An atom's number is its place in the cell, and a bonded neighbour is any atom within about 1.3 times the sum of the covalent radii, which at a saddle can be a mere contact. A slab's gap and edges are those of the whole thin slab at its k-points, surface states and underside included, so they aren't the material's own. Those points omit Γ, so they can overstate even the slab's gap, and serve only to compare states. The dipole is the whole cell's, and is positive where its positive end is on top.", "each": [{"state": "Sb in the top atomic layer (a covered site)", "formula": "Ga₆₀SbN₆₂H₂₇", "forms_relaxed_by_dft": 1, "bonded_neighbours_Å": {"Sb5": "H149 1.71, Ga15 2.66, Ga19 2.66, Ga18 2.86"}, "bader_charges_e": {"Sb5": -0.13}, "gap_eV": {"r²SCAN+rVV10": 2.43, "HSE06-D3(BJ)": 3.08}, "band_edges_from_the_vacuum_eV": {"r²SCAN+rVV10": {"highest_filled": -4.32, "lowest_empty": -1.89}, "HSE06-D3(BJ)": {"highest_filled": -4.65, "lowest_empty": -1.57}}, "dipole_e_Å": -0.12, "positions_Å": "Sb5 1.61 3.18 20.61; Ga15 0.96 1.40 18.73; Ga18 3.68 3.18 18.63; Ga19 0.96 4.96 18.73; H149 3.26 3.18 21.07"}, {"state": "Sb in the top atomic layer (a threefold site)", "formula": "Ga₆₀SbN₆₂H₂₇", "forms_relaxed_by_dft": 1, "bonded_neighbours_Å": {"Sb1": "Ga23 2.59, Ga15 2.59, Ga13 2.59"}, "bader_charges_e": {"Sb1": -0.6}, "gap_eV": {"r²SCAN+rVV10": 2.74, "HSE06-D3(BJ)": 3.37}, "band_edges_from_the_vacuum_eV": {"r²SCAN+rVV10": {"highest_filled": -4.55, "lowest_empty": -1.82}, "HSE06-D3(BJ)": {"highest_filled": -4.86, "lowest_empty": -1.5}}, "dipole_e_Å": -0.16, "positions_Å": "Sb1 1.83 0.00 20.50; Ga13 3.70 0.00 18.71; Ga15 0.90 1.62 18.71; Ga23 0.90 -1.62 18.71"}, {"state": "Sb in the third atomic layer", "formula": "Ga₆₀SbN₆₂H₂₇", "forms_relaxed_by_dft": 2, "bonded_neighbours_Å": {"Sb30": "Ga40 2.41, Ga44 2.41, Ga41 2.41, Ga18 2.45"}, "bader_charges_e": {"Sb30": -0.75}, "gap_eV": {"r²SCAN+rVV10": 2.29, "HSE06-D3(BJ)": 2.86}, "band_edges_from_the_vacuum_eV": {"r²SCAN+rVV10": {"highest_filled": -3.74, "lowest_empty": -1.46}, "HSE06-D3(BJ)": {"highest_filled": -4.06, "lowest_empty": -1.2}}, "dipole_e_Å": 0.18, "positions_Å": "Ga18 3.67 3.18 19.52; Sb30 3.67 3.18 17.08; Ga40 4.74 1.32 15.98; Ga41 1.52 3.18 15.97; Ga44 4.74 5.03 15.98"}, {"state": "Sb in the fifth atomic layer", "formula": "Ga₆₀SbN₆₂H₂₇", "forms_relaxed_by_dft": 2, "bonded_neighbours_Å": {"Sb49": "Ga61 2.38, Ga63 2.38, Ga71 2.38, Ga37 2.44"}, "bader_charges_e": {"Sb49": -0.7}, "gap_eV": {"r²SCAN+rVV10": 2.09, "HSE06-D3(BJ)": 2.6}, "band_edges_from_the_vacuum_eV": {"r²SCAN+rVV10": {"highest_filled": -3.32, "lowest_empty": -1.23}, "HSE06-D3(BJ)": {"highest_filled": -3.61, "lowest_empty": -1.01}}, "dipole_e_Å": 0.3, "positions_Å": "Ga37 1.83 0.00 16.83; Sb49 1.83 0.00 14.39; Ga61 3.99 0.00 13.37; Ga63 0.76 1.86 13.36; Ga71 0.76 -1.86 13.36"}]}, "notes_on_the_results": {"doubts": ["As DFT relaxed the state “Sb in the fifth atomic layer”, N1–Ga37 formed.", "The slab is bonded otherwise in the state “Sb in the top atomic layer (a covered site)” than in “Sb in the fifth atomic layer” (N1–Ga37 parted), so the energy between them includes that rebuilding.", "The slab is bonded otherwise in the state “Sb in the top atomic layer (a threefold site)” than in “Sb in the fifth atomic layer” (Sb1–Ga37 parted), so the energy between them includes that rebuilding.", "The slab is bonded otherwise in the state “Sb in the third atomic layer” than in “Sb in the fifth atomic layer” (N1–Ga37 parted), so the energy between them includes that rebuilding."]}, "run_times": ["r²SCAN+rVV10 relaxation in our DFT code, with the learned potential PET-MAD choosing the steps, 6 runs (150 atoms): 172 to 250 s each on 16 vCPUs (AMD EPYC, Intel Xeon).", "r²SCAN+rVV10 single point in our DFT code, with a search for lower electronic states, 6 runs (150 atoms): 181 to 242 s each on 16 vCPUs (AMD EPYC, Intel Xeon).", "rev-vdW-DF2 single point in our DFT code, with a search for lower electronic states, 4 runs (150 atoms): 146 to 192 s each on 16 vCPUs (Intel Xeon).", "RPBE single point in our DFT code, with a search for lower electronic states, 4 runs (150 atoms): 79 to 366 s each on 16 vCPUs (AMD EPYC, Intel Xeon).", "HSE06-D3(BJ) single point in our DFT code, with a search for lower electronic states, 4 runs (150 atoms): 24 to 29 s each on one H100.", "ωB97M-V single point in our DFT code, with a search for lower electronic states, 4 runs (150 atoms): 59 to 69 s each on one H100."]}